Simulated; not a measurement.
{"formula": "CoZrSbO6", "space_group": "P4_2nm", "property": "electric field gradients and quadrupole couplings", "method": {"name": "r²SCAN+U (U = 2.3 eV on Co)", "program": "dft", "known_error": "In our tests on 74 crystals, none a known magnet or with a U, 83 quadrupole couplings lay typically 10% from the measured ones, but small ones can be far off, and in four salts with nearly degenerate d orbitals Fe's Mössbauer splittings were mostly 1.6 to 3 times too large."}, "notes": ["The gradients are for atoms at rest. Vzz is the tensor's principal value of largest size. A coupling is the size of eQVzz/h, for the isotope's tabulated quadrupole moment Q (Stone, IAEA, INDC(NDS)-0833, 2021). A site's number counts its element's sites in the structure's order.", "Spin–orbit coupling is left out, which can move the gradients at and beside Sb. In our tests it moved some heavy elements' by next to nothing, and Bi's in Bi₂Se₃ by over half.", "The gradients are those of the magnetic state, whose order, uneven filling of the orbitals or slight distortion can give a site a gradient or an asymmetry that the structure's symmetry forbids. Where it makes a site's atoms differ, the largest is given. An NQR line leaves out the hyperfine field of that order, which would split it.", "The remaining notes are on the crystal's structure and ground state.", "In our tests on oxides, the gap in r²SCAN with a U missed measured ones by 0.5 eV on average, and was about as often too wide as too narrow.", "r²SCAN+U can choose the wrong magnetic order, or give one to a crystal that really has none."], "caution": "The crystal's structure or ground state is in some doubt; see the notes after the results.", "values": {"sites": {"Co": {"Vzz_1e21_V_per_m2": 19.9, "asymmetry": 0.14, "isotope": "59Co", "quadrupole_coupling_size_MHz": 202, "highest_NQR_line_MHz": 43.2}, "Zr": {"Vzz_1e21_V_per_m2": 7.73, "asymmetry": 0.16, "isotope": "91Zr", "quadrupole_coupling_size_MHz": 32.9, "highest_NQR_line_MHz": 9.82}, "Sb": {"Vzz_1e21_V_per_m2": 4.28, "asymmetry": 0.36, "Vzz_axis": "at right angles to c", "isotope": "121Sb", "quadrupole_coupling_size_MHz": 56.1, "highest_NQR_line_MHz": 16.4}, "O1": {"Vzz_1e21_V_per_m2": 7.39, "asymmetry": 0.6, "isotope": "17O", "quadrupole_coupling_size_MHz": 4.57, "highest_NQR_line_MHz": 1.29}, "O2": {"Vzz_1e21_V_per_m2": 9.2, "asymmetry": 0.69, "isotope": "17O", "quadrupole_coupling_size_MHz": 5.69, "highest_NQR_line_MHz": 1.59}, "O3": {"Vzz_1e21_V_per_m2": 8.7, "asymmetry": 0.49, "isotope": "17O", "quadrupole_coupling_size_MHz": 5.38, "highest_NQR_line_MHz": 1.55}}}, "structure": {"cell": {"a": 4.704, "c": 9.405}, "sites": [["Co", "2a", 0, 0, 0], ["Zr", "2a", 0, 0, 0.3307], ["Sb", "2a", 0, 0, 0.6681], ["O", "4c", 0.1878, 0.1878, 0.832], ["O", "4c", 0.2008, 0.2008, 0.5089], ["O", "4c", 0.2029, 0.2029, 0.1654]], "relaxed_in": "r²SCAN+U (U = 2.3 eV on Co)", "starting_structure": "a calculated one from the Alexandria database"}, "ground_state": {"method": "r²SCAN+U", "program": "dft", "energy_above_hull_meV_per_atom": 79, "magnetic_order": "antiferromagnetic", "kind_of_order_is_decided_in_this_method": false}, "notes_on_the_results": {"notes": ["By Löwdin's projections, Sb's p orbital along the axis of Vzz holds 0.57 electrons, and the two across it 0.59 each on average. These counts move charge from anions to cations, so they compare only between sites with like neighbours, and to about 0.03 electron. In our tests an imbalance of under 0.2 electron followed the gradient poorly.", "The remaining notes are on the crystal's structure and ground state.", "The electrons with a U may settle in several states, and this is the lowest that a search found in this cell."]}, "run_times": {"this_property": ["r²SCAN+U single point with electric field gradients (36 atoms, 90 k-points, spin-polarised): 74 s on 16 vCPUs (AMD EPYC).", "r²SCAN+U single point (36 atoms, 90 k-points, spin-polarised): 93 s on 16 vCPUs (AMD EPYC).", "Together these used 45 vCPU-minutes."]}}